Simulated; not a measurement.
{"material": "amorphous SiO₂/largely crystalline HfO₂ with an oxide layer of 50% Ba and 50% Dy", "family": "dipole layers between amorphous silica and largely crystalline hafnia", "design": {"dopant": "Dy", "codopant": "Ba", "share": 50}, "added_cations_1e14_per_cm2": {"Ba": 3.63, "Dy": 3.63}, "method": "Learned potentials made this structure. NEP89 quenched the two films, and PET-MAD relaxed them, and then, with every mass set to 25 u, melted the middle of the stack at 5000 K, held it at 3200 K for 4.5 ps, cooled it to 1400 K in 9 ps and then to 100 K, and relaxed it. r²SCAN in our DFT code at 500 eV (PAW, Γ point, dipole correction) then relaxed it for up to 12 steps, towards 0.12 eV/Å. Atoms tagged 0 stayed where the potentials put them, and those tagged 2 moved as one body. The undoped stacks' and crystalline oxides' values were calculated beforehand in our DFT code, with the same PAW files. A threshold shift is the vacuum step of a blank, which is the same stack with a layer of HfO₂, less this stack's. The learned potential is poor for open 4f shells, so it melted Y in place of Dy, and only the DFT relaxation tells the two apart. There Dy is trivalent, with its 4f electrons held in the core, so their levels are left out of the gap.", "check_against_measurements": "This method missed its check: for six elements, differences between mean shifts were 0.32 V off, where 0.25 was allowed and predicting no change gives 0.44. That supports a large change's direction, and not its size. The other quantities are unchecked. No measured shift was compared for Ba. Measured with Dy alone, in other stacks: about −0.25 V from a 1 nm cap, of which an unknown share reached the interface (Van Elshocht et al., Journal of Vacuum Science and Technology B 27, 209, 2009).", "limits": "There is no silicon channel, gate metal or fixed charge, and the layer was put at the interface by hand. The potentials have no explicit long-range electrostatics. PET-MAD's energies favour large dipoles more than r²SCAN's do, so it probably exaggerates differences between layers. The slab's free faces can set its gap. The melt's height is fixed by an assumed volume for each oxide, which the added thickness mostly repeats.", "note": "This is one small glass. Its step scatters from glass to glass by 0.6 to 1.2 V, depending on the layer, so only the mean of many is a prediction. A state's shares are as our DFT code divides it among the atoms, and another division would give other shares.", "caution": "Some of these results are doubtful; see the notes after them.", "zero_of_the_shifts": "The blank only adds HfO₂ to HfO₂, which should shift nothing, yet its vacuum step lies 0.26 ± 0.05 V from that of the stack with no layer, for an unknown cause. So the zero of these shifts is unsure by about that much, and those from the blank were mostly more negative than the measured ones.", "threshold_shift_of_all_cells_V": {"mean": -0.98, "standard_error": 0.08, "cells": 128, "mean_from_the_stack_with_no_layer": -0.715}, "r2SCAN": {"vacuum_step_hafnia_less_silica_eV": -0.272, "slab_gap_eV": 4.113, "highest_filled_state_shares": {"O": 0.9, "Si": 0.0, "Hf": 0.01, "Ba": 0.07, "Dy": 0.02}, "lowest_empty_state_shares": {"O": 0.71, "Si": 0.19, "Hf": 0.01, "Ba": 0.06, "Dy": 0.03}, "threshold_shift_V": -0.899, "largest_force_left_eV_per_angstrom": 0.079, "dopants": {"Ba": {"effective_coordination_number": 4.65, "oxygen_bond_angstrom": 2.664, "share_of_its_oxygens_on_Si": 0.75, "share_of_its_oxygens_on_Hf": 0.19}, "Dy": {"effective_coordination_number": 4.9, "oxygen_bond_angstrom": 2.242, "share_of_its_oxygens_on_Si": 0.35, "share_of_its_oxygens_on_Hf": 0.59}}, "Si_O_Si_bridges": 43, "oxygens_on_one_Si": 10, "O_O_bonds": 0}, "structure_from_the_learned_potentials": {"cell_angstrom": [10.5, 10.5, 29.0], "elements": "O O O O O Si Si O O O O O O O Si O O Si O O O Si Si Si Si O O Si O O O Si O Si O O O O O O O Si O O O Si O Si O O Si Si O O Si O Si O O Si Si O O O Si O Si O O Si O Si Hf Hf Hf Hf Hf O O O O Hf O O Hf O Hf Hf Hf O O O O Hf O Hf O O O O O O O O O O O O O O O Hf Hf O Hf O Hf O O O Hf O Hf O O O O Hf O Hf O Hf Hf Hf O O O O O O O O O Hf O O Ba Ba O O O O Ba O O Dy O Ba Dy Dy O Dy", "tags": "111011110011111000011110100010110000011011011000010000010010110001100001212121212122212122111222111222212211211212212212111122111111212212212211111111111111111111", "positions_angstrom": [[3.501, 9.137, 12.815], [2.531, 8.009, 10.481], [2.402, 4.697, 9.753], [6.349, 4.383, 5.535], [6.923, 9.197, 8.665], [3.348, 7.78, 11.929], [2.862, 3.306, 10.517], [4.823, 7.186, 11.488], [3.03, 7.819, 5.887], [0.044, 4.913, 8.265], [0.029, 0.402, 9.543], [0.512, 3.089, 13.08], [7.906, 0.557, 10.232], [7.363, 6.296, 11.956], [2.855, 1.252, 15.643], [4.617, 9.996, 6.056], [5.6, 1.878, 5.541], [1.66, 4.864, 8.322], [2.139, 3.711, 7.289], [2.485, 6.843, 12.926], [6.962, 8.749, 11.222], [7.933, 2.161, 10.353], [2.509, 9.014, 9.219], [7.954, 4.515, 5.799], [6.391, 7.155, 11.053], [3.749, 8.804, 8.236], [10.024, 2.492, 7.221], [2.183, 3.877, 5.668], [6.536, 2.728, 9.782], [4.959, 3.397, 7.614], [1.186, 0.649, 11.952], [0.668, 1.524, 13.24], [3.728, 3.622, 5.238], [8.817, 10.15, 5.935], [9.662, 0.844, 5.203], [1.021, 2.878, 5.073], [1.15, 9.013, 8.234], [9.674, 0.882, 13.555], [6.502, 6.785, 9.415], [2.187, 6.271, 7.726], [0.995, 3.044, 19.715], [8.252, 1.708, 13.408], [5.723, 0.973, 8.014], [9.233, 8.752, 9.78], [2.591, 0.016, 9.856], [6.803, 7.678, 8.086], [1.872, 5.429, 5.26], [10.202, 9.527, 8.718], [5.679, 7.827, 6.917], [8.17, 2.489, 11.921], [5.149, 3.364, 5.987], [10.038, 2.383, 5.593], [9.385, 9.998, 7.436], [8.171, 4.303, 7.414], [5.798, 0.552, 6.432], [4.035, 2.399, 9.766], [9.48, 3.697, 8.163], [8.848, 3.365, 5.053], [1.506, 2.455, 10.134], [4.233, 8.568, 6.722], [7.755, 9.47, 10.011], [9.078, 3.072, 9.608], [7.244, 10.468, 6.052], [8.555, 5.945, 5.282], [9.135, 7.288, 6.002], [6.968, 0.763, 13.621], [5.307, 2.353, 8.785], [8.223, 7.359, 7.361], [0.26, 7.228, 6.18], [1.817, 6.752, 6.215], [8.934, 8.699, 5.2], [1.307, 0.884, 10.369], [0.932, 1.372, 23.511], [4.924, 4.792, 19.851], [3.527, 3.122, 22.426], [10.428, 8.35, 19.782], [8.775, 6.622, 22.403], [1.044, 10.066, 20.09], [2.411, 4.871, 22.13], [6.181, 10.17, 20.108], [7.656, 4.873, 22.118], [2.463, 3.243, 18.32], [4.898, 3.126, 23.9], [7.34, 10.116, 23.936], [6.192, 1.37, 23.522], [8.978, 10.091, 20.253], [3.528, 6.624, 22.423], [7.635, 3.207, 18.708], [8.773, 10.122, 22.402], [2.084, 3.12, 23.947], [9.073, 8.544, 18.213], [1.181, 4.878, 17.946], [0.773, 0.876, 17.983], [6.192, 4.872, 23.519], [10.142, 3.122, 23.878], [0.937, 4.869, 23.513], [3.62, 8.364, 18.327], [3.657, 3.151, 20.229], [1.101, 6.639, 19.776], [4.937, 1.378, 21.941], [4.938, 8.372, 21.939], [7.341, 6.622, 23.934], [2.083, 6.622, 23.94], [3.694, 10.111, 20.252], [7.657, 8.371, 22.115], [10.184, 1.375, 21.921], [1.093, 8.502, 17.961], [7.126, 3.394, 16.819], [10.185, 8.376, 21.923], [6.141, 3.038, 20.011], [3.691, 4.91, 18.233], [6.194, 8.369, 23.518], [7.886, 6.715, 18.278], [7.34, 3.123, 23.936], [0.936, 8.373, 23.51], [4.112, 6.63, 20.304], [3.526, 10.125, 22.422], [4.896, 10.125, 23.894], [7.94, 10.282, 16.514], [2.082, 10.123, 23.944], [2.39, 10.102, 18.508], [9.052, 4.779, 18.161], [4.991, 1.344, 19.772], [6.216, 1.187, 18.113], [10.143, 6.623, 23.877], [4.896, 6.624, 23.899], [9.051, 3.232, 20.301], [4.954, 8.475, 19.829], [9.716, 5.646, 14.219], [2.358, 6.662, 17.983], [4.403, 1.356, 15.15], [10.427, 4.876, 19.682], [8.774, 3.123, 22.403], [10.318, 1.316, 19.77], [2.409, 1.374, 22.128], [10.185, 4.87, 21.925], [6.519, 8.187, 18.585], [2.412, 8.376, 22.13], [4.935, 4.877, 21.94], [8.74, 1.45, 18.506], [10.14, 10.128, 23.876], [7.656, 1.371, 22.125], [9.04, 6.635, 20.144], [7.594, 10.134, 18.619], [8.18, 2.81, 14.569], [2.45, 6.781, 16.042], [4.525, 0.956, 12.523], [2.255, 4.621, 14.253], [6.615, 5.323, 18.986], [2.55, 10.27, 16.308], [1.846, 1.126, 14.312], [7.872, 6.496, 16.337], [9.612, 4.958, 11.9], [3.478, 1.381, 18.392], [3.275, 3.39, 12.033], [6.595, 1.483, 15.884], [2.409, 2.668, 16.342], [8.352, 7.87, 14.175], [8.797, 4.59, 15.816], [2.195, 8.452, 14.672], [0.148, 8.835, 14.907], [10.165, 9.908, 16.637]]}, "structure_after_r2SCAN": {"cell_angstrom": [10.5, 10.5, 29.0], "elements": "O O O O O Si Si O O O O O O O Si O O Si O O O Si Si Si Si O O Si O O O Si O Si O O O O O O O Si O O O Si O Si O O Si Si O O Si O Si O O Si Si O O O Si O Si O O Si O Si Hf Hf Hf Hf Hf O O O O Hf O O Hf O Hf Hf Hf O O O O Hf O Hf O O O O O O O O O O O O O O O Hf Hf O Hf O Hf O O O Hf O Hf O O O O Hf O Hf O Hf Hf Hf O O O O O O O O O Hf O O Ba Ba O O O O Ba O O Dy O Ba Dy Dy O Dy", "tags": "111011110011111000011110100010110000011011011000010000010010110001100001212121212122212122111222111222212211211212212212111122111111212212212211111111111111111111", "positions_angstrom": [[3.467, 9.129, 12.768], [2.499, 8.001, 10.45], [2.41, 4.706, 9.744], [6.349, 4.383, 5.535], [6.929, 9.196, 8.66], [3.301, 7.768, 11.902], [2.849, 3.312, 10.506], [4.778, 7.171, 11.461], [3.03, 7.819, 5.887], [0.044, 4.913, 8.265], [0.017, 0.433, 9.471], [0.428, 3.075, 12.967], [7.899, 0.551, 10.24], [7.32, 6.267, 11.908], [2.734, 1.273, 15.525], [4.617, 9.996, 6.056], [5.6, 1.878, 5.541], [1.66, 4.864, 8.322], [2.139, 3.711, 7.289], [2.388, 6.855, 12.865], [6.931, 8.724, 11.197], [7.928, 2.158, 10.343], [2.502, 9.018, 9.21], [7.954, 4.515, 5.799], [6.341, 7.134, 11.027], [3.749, 8.804, 8.236], [10.024, 2.492, 7.221], [2.183, 3.877, 5.668], [6.538, 2.722, 9.76], [4.959, 3.397, 7.614], [1.069, 0.618, 11.868], [0.58, 1.515, 13.148], [3.728, 3.622, 5.238], [8.817, 10.15, 5.935], [9.662, 0.844, 5.203], [1.021, 2.878, 5.073], [1.15, 9.013, 8.234], [9.598, 0.869, 13.508], [6.461, 6.777, 9.389], [2.187, 6.271, 7.726], [0.75, 3.073, 19.518], [8.189, 1.708, 13.353], [5.723, 0.973, 8.014], [9.232, 8.759, 9.783], [2.584, 0.025, 9.834], [6.803, 7.678, 8.086], [1.872, 5.429, 5.26], [10.202, 9.527, 8.718], [5.679, 7.827, 6.917], [8.16, 2.522, 11.892], [5.149, 3.364, 5.987], [10.038, 2.383, 5.593], [9.385, 9.998, 7.436], [8.171, 4.303, 7.414], [5.798, 0.552, 6.432], [4.03, 2.405, 9.76], [9.48, 3.697, 8.163], [8.848, 3.365, 5.053], [1.507, 2.461, 10.085], [4.233, 8.568, 6.722], [7.747, 9.465, 10.016], [9.078, 3.055, 9.59], [7.244, 10.468, 6.052], [8.555, 5.945, 5.282], [9.135, 7.288, 6.002], [6.881, 0.79, 13.499], [5.3, 2.352, 8.784], [8.223, 7.359, 7.361], [0.26, 7.228, 6.18], [1.817, 6.752, 6.215], [8.934, 8.699, 5.2], [1.287, 0.894, 10.313], [0.682, 1.421, 23.312], [4.693, 4.843, 19.658], [3.277, 3.171, 22.227], [10.193, 8.393, 19.597], [8.525, 6.671, 22.204], [0.8, 10.12, 19.915], [2.16, 4.92, 21.931], [5.945, 10.219, 19.922], [7.405, 4.922, 21.919], [2.241, 3.289, 18.159], [4.647, 3.175, 23.7], [7.09, 10.165, 23.737], [5.942, 1.419, 23.323], [8.732, 10.133, 20.044], [3.278, 6.673, 22.224], [7.392, 3.274, 18.529], [8.523, 10.171, 22.203], [1.834, 3.168, 23.748], [8.848, 8.573, 18.017], [0.962, 4.924, 17.775], [0.526, 0.891, 17.784], [5.942, 4.921, 23.32], [9.892, 3.17, 23.679], [0.686, 4.918, 23.314], [3.404, 8.421, 18.142], [3.41, 3.212, 20.026], [0.866, 6.681, 19.612], [4.687, 1.427, 21.741], [4.687, 8.421, 21.74], [7.091, 6.671, 23.734], [1.832, 6.671, 23.74], [3.458, 10.15, 20.064], [7.406, 8.42, 21.916], [9.934, 1.424, 21.722], [0.87, 8.535, 17.796], [6.887, 3.479, 16.646], [9.935, 8.425, 21.724], [5.891, 3.085, 19.817], [3.484, 4.94, 18.024], [5.943, 8.418, 23.318], [7.658, 6.76, 18.095], [7.09, 3.172, 23.736], [0.686, 8.422, 23.311], [3.838, 6.675, 20.084], [3.275, 10.174, 22.223], [4.646, 10.174, 23.695], [7.726, 10.287, 16.337], [1.831, 10.171, 23.744], [2.162, 10.136, 18.344], [8.834, 4.834, 17.984], [4.761, 1.386, 19.58], [5.985, 1.225, 17.925], [9.893, 6.672, 23.678], [4.646, 6.672, 23.7], [8.808, 3.284, 20.105], [4.724, 8.523, 19.644], [9.642, 5.662, 14.129], [2.162, 6.699, 17.865], [4.282, 1.393, 15.052], [10.198, 4.918, 19.508], [8.523, 3.172, 22.204], [10.069, 1.361, 19.568], [2.159, 1.423, 21.929], [9.934, 4.919, 21.726], [6.296, 8.224, 18.419], [2.161, 8.424, 21.93], [4.685, 4.926, 21.741], [8.5, 1.507, 18.297], [9.89, 10.177, 23.677], [7.406, 1.42, 21.925], [8.803, 6.684, 19.951], [7.356, 10.166, 18.433], [8.124, 2.79, 14.524], [2.274, 6.819, 15.928], [4.445, 0.948, 12.456], [2.115, 4.666, 14.235], [6.393, 5.371, 18.817], [2.412, 10.294, 16.176], [1.788, 1.112, 14.164], [7.664, 6.52, 16.157], [9.605, 4.986, 11.841], [3.235, 1.419, 18.226], [3.228, 3.382, 12.026], [6.441, 1.534, 15.742], [2.221, 2.681, 16.184], [8.221, 7.897, 14.046], [8.636, 4.633, 15.699], [2.064, 8.494, 14.588], [0.012, 8.865, 14.747], [9.94, 9.919, 16.471]]}, "notes_on_the_results": {"known_limit": "Where our DFT code holds a lanthanide's 4f shell in the core, it uses pslibrary's PAW files with an added f projector. That projector was set by agreement with VASP, so a repeat in VASP isn't wholly independent. "}, "run_times": ["melt and quench of 2 cells with the learned potential PET-MAD, 64 runs (162 atoms): 2,044 to 5,319 s each on 4 vCPUs (AMD EPYC, Intel Xeon).", "r²SCAN relaxation in our DFT code, 128 runs (162 atoms): 120 to 1,355 s each on 16 vCPUs (AMD EPYC, Intel Xeon).", "HSE06 single point in our DFT code, 4 runs (162 atoms): 487 to 841 s each on 16 vCPUs (AMD EPYC)."]}